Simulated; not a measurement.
{"property": "capture of carriers at a defect's level", "host": "β-Ga₂O₃", "formula": "Ga2O3", "space_group": "C2/m", "defect": "Al on a site of Ga next to S on a site of O", "symbol": "Al_Ga–S_O", "level": "(+2/+1)", "lies_on": "site 1 of O's 3 kinds (3 Ga at a mean 1.91 Å in the crystal) and site 2 of Ga's 2 kinds (6 O at a mean 2.00 Å in the crystal)", "series": ["Capture at the levels of Al_Ga–S_O in β-Ga₂O₃", "Capture at the (+2/+1) level of Al_Ga in β-Ga₂O₃, alone and with a neighbouring defect", "Capture at the (+2/+1) level of S_O in β-Ga₂O₃, alone and with a neighbouring defect"], "method": "Every value is calculated by DFT, and not measured, in our plane-wave PAW DFT code. Each is under its method's name: the screened hybrid HSE06; DD-r²SCAN, which is r²SCAN with a share of 1/ε∞ = 0.265 of unscreened exact exchange; the middle-range hybrid HISS; or plain r²SCAN, whose gap is too narrow. The cell has 170 sites, on r²SCAN's lattice, with one mean-value k-point and smooth cutoffs centred on 510 eV (HSE06 and HISS) and 540 eV (DD-r²SCAN and r²SCAN). Each charge's start came from a search of many sites, shapes and spins in r²SCAN and HSE06, on an earlier build. HSE06 relaxed those starts. To find two states that a downhill path joins, one charge's structure is then given the other charge and relaxed. Each method relaxed both states at those spins, and followed each along the line through the minima, with closed shells kept unpolarised. Lower electronic states were searched for at both minima's structures, and not at the other points. The points take a looser SCF tolerance than the default, which moved a test's energy by under 0.2 meV. Where the carrier leaves its orbital on the defect, the difference of the two curves is extended as a straight line. Levels have Kumagai and Oba's correction (Phys. Rev. B 89, 195205), and count from that method's own band edges. The ions beyond the cell are added, as a second vibration that a point charge displaces, to the relaxation energies, Huang–Rhys factors, light, barriers and cross-sections. Cross-sections follow Alkauskas, Yan and Van de Walle (Phys. Rev. B 90, 075202), on each method's anharmonic curves. All take HSE06's electron–phonon coupling with the bands within 26 meV of the edge, uncorrected for the cell's charge, and a point charge's Sommerfeld factor at HSE06's harmonic mean mass. That analysis is by our own code. There is no spin–orbit coupling, dispersion term, vibrational entropy or narrowing of the gap by vibrations.", "lab_check": {"result": "This kind missed most of the marks that were set before it was compared with measurements. Only its levels passed. The figures are HSE06's, mostly for Si, Ge and GaN, and no gate oxide or silicon nitride was checked.", "levels": "Passed in HSE06 and DD-r²SCAN, and missed in the other two. 55 of 57 were found, and missed by 0.13 eV on average (10% of the gap), and by up to 0.67. DD-r²SCAN's missed by 0.13, HISS's by 0.18 and r²SCAN's by 0.28. Differences within a host missed by 0.14 eV, which is 90% of their mean size, though those over 0.2 eV had the right sign in 93% of pairs. The only three in oxides (Ga₂O₃ and ZnO) were all about 0.4 eV too shallow (34 to 71% of their depth). HSE06's gaps of GaN and AlN are 8% too narrow, and the other hybrids' 5 to 16% too wide. Oxides' gaps may be further off.", "relaxation_energies": "Missed. 20 were too large by 0.17 eV on average (53% of the measured mean), as an offset and not a factor, and the other hybrids' were larger still. In GaN about 0.07 eV of that comes from how the measured ones are defined. Changes within a host were good to 28%, and those over 0.1 eV had the right sign in 96% of pairs. Ten phonon energies were 37% too low, largely as they leave out the ions beyond the cell.", "light": "Missed. All 16 energies were too low, by 0.45 eV on average (17%; DD-r²SCAN's missed by 12% and HISS's by 11%) and by up to 1.3 in ZnO, though changes over 0.2 eV within a host all had the right sign. Ten widths in GaN were within 11% on average, but their order was unreliable.", "cross_sections": "Missed badly. 30 of 44 got a value. The 16 that release under three times their relaxation energy were off by a median factor of 10, and by up to 10⁵. The other 14 were off by a median factor of about 6,000, and by up to 10¹⁰ or more, nearly all too low, as were all 7 at attractive centres.", "barriers": "Missed. The cross-sections' own had a value for only 11, which missed by 0.02 eV on average, or as much as their size. Of the 16 classical barriers on the curves, 8 were under 0.1 eV, and the rest were 0.12 to 2.3 eV. So a high barrier or a small cross-section here doesn't show that the real capture is slow."}, "known_error": "A random sample, of 69 levels of 25 defects, was repeated in HSE06 in a cell about twice as large, at one k-point. In gaps over 2 eV the levels moved by 0.3% of the gap on average, the relaxation energies by 1.5% of their mean and the barriers by 5% of theirs. In narrower gaps those were 1.3%, 7% and 27%, the last mostly in a few cases. Cross-sections typically moved under twofold, but at worst by over 10⁵ (in Ge). By the later, fuller set of those repeats, about one in nine distances between the minima, and one in seven Huang–Rhys factors, moved by 10% or more. Searching 26 crossings in all coordinates changed their barriers by about 20% of their mean, and lowered 5 by over 0.1 eV. In a small cell, VASP's HSE06 repeated 172 sums of the two relaxation energies to 0.3% of their mean in the wider gaps, and to 0.5% in the narrower. In one more it ended in another electronic state, and was 55% higher. A barrier that rests on an extended curve is rough. Searching 61 defects again, with three times the random moves, found a lower state at 7 of their 183 stable charges (4%).", "definitions": "Q is the mass-weighted distance along the straight line from the higher charge's minimum (x = 0) to the lower's (x = 1). A charge's relaxation energy is its energy at the other's structure above its own minimum. Its phonon energy is from the cell's curvature along Q about that minimum, and its Huang–Rhys factor counts the phonons in its relaxation. A barrier on the curves is the least classical energy at which the two states meet, with the carrier at its band's edge. Tunnelling or a crossing off the line can make a real activation energy far lower, and a repulsive centre's field adds to it. Marcus's is (released − λ)²/4λ, for the mean relaxation energy λ, where the two are within twofold. A capture is inverted if it releases more than the final charge's relaxation energy. Light's energies are vertical ones, between the level and that band's edge. They're given where they lie in the gap and both charges keep the carrier on the defect, and don't show that it glows. A width is at half height, for a Gaussian. It takes one vibration along the line for all those in the cell, and so is narrower than they would give wherever soft and stiff ones both take part. A cross-section is for direct capture by many phonons alone, into one final structure, and is the coefficient over √(3kT/m), with the density-of-states mass. It leaves out capture through excited or hydrogen-like states, other vibrations, Auger capture and light, so a real one can be far larger. The carrier is taken to be in its band, though many oxides trap holes by themselves. A host's atom between the sites, with an empty site beside it, has sometimes just swung aside by about 1 Å, with its bonds whole. A small v is a vacancy.", "notes_with_values_in_HSE06_unless_they_name_another_method": ["In this host HSE06 traps a hole with no defect, about 0.24 eV from its band's edge. So a defect binds one only by as much as its level is deeper than that.", "Some of these results are doubtful; see the notes after them."], "band_gap_eV": {"HSE06": 4.21, "DD-r²SCAN": 5.54, "HISS": 5.39, "r²SCAN": 3.02}, "level_above_valence_band_eV": {"HSE06": 2.05, "DD-r²SCAN": 2.6, "HISS": 2.69, "r²SCAN": 0.89}, "distance_between_the_minima_u½Å": {"HSE06": 5.43, "DD-r²SCAN": 5.81, "HISS": 5.91, "r²SCAN": 5.22}, "longest_move_of_an_atom_Å": {"HSE06": 0.79, "DD-r²SCAN": 0.83, "HISS": 0.84, "r²SCAN": 0.77}, "part_of_each_relaxation_energy_from_ions_beyond_the_cell_eV": 0.3, "states": [{"charge": 2, "net_spin_μB": 0, "structure_in_HSE06": "One Al lies on a 6-fold site of Ga, with 5 O at 1.85 to 2.03 Å and 1 S at 2.37 Å. One S lies 0.66 Å from a 3-fold site of O, with 1 O at 1.67 Å, 2 Ga at 2.24 to 2.67 Å and 1 Al at 2.37 Å. Those two atoms are 2.37 Å apart. Of the host's other atoms, these have drawn apart: Ga–O from 1.94 to 2.95 Å.", "relaxation_energy_eV": {"HSE06": 2.78, "DD-r²SCAN": 3.09, "HISS": 3.45, "r²SCAN": 1.74}, "phonon_energy_meV": {"HSE06": 66, "DD-r²SCAN": 68, "HISS": 71, "r²SCAN": 62}, "Huang_Rhys_factor": {"HSE06": 41.0, "DD-r²SCAN": 45.0, "HISS": 48.0, "r²SCAN": 27.0}}, {"charge": 1, "net_spin_μB": 1, "structure_in_HSE06": "One Al lies on a 6-fold site of Ga, with 5 O at 1.85 to 2.03 Å and 1 S at 2.35 Å. One S lies 0.32 Å from a 3-fold site of O, with 2 Ga at 2.23 to 2.35 Å, 1 Al at 2.35 Å and 4 O at 2.78 to 2.85 Å. Those two atoms are 2.35 Å apart.", "relaxation_is_a_rough_one_from_an_extended_curve_in": "HSE06, DD-r²SCAN, HISS and r²SCAN", "relaxation_energy_eV": {"HSE06": 2.57, "DD-r²SCAN": 2.9, "HISS": 2.98, "r²SCAN": 2.52}, "phonon_energy_meV": {"HSE06": 35, "DD-r²SCAN": 37, "HISS": 38, "r²SCAN": 35}, "Huang_Rhys_factor": {"HSE06": 69.0, "DD-r²SCAN": 73.0, "HISS": 74.0, "r²SCAN": 67.0}}], "electron_capture": {"reaction": "Al_Ga–S_O(+2) + e⁻ → Al_Ga–S_O(+1)", "centre": "attractive", "energy_released_eV": {"HSE06": 2.16, "DD-r²SCAN": 2.94, "HISS": 2.7, "r²SCAN": 2.13}, "barrier_rests_on_an_extended_curve_in": "HSE06, DD-r²SCAN, HISS and r²SCAN", "barrier_on_the_curves_eV": {"HSE06": 0.03, "DD-r²SCAN": 0.0, "HISS": 0.01, "r²SCAN": 0.03}, "Marcus's_barrier_eV": {"HSE06": 0.02, "DD-r²SCAN": 0.0, "HISS": 0.02, "r²SCAN": 0.0}, "no_cross_section": "No usable electron–phonon coupling was obtained."}, "hole_capture": {"reaction": "Al_Ga–S_O(+1) + h⁺ → Al_Ga–S_O(+2)", "centre": "repulsive", "energy_released_eV": {"HSE06": 2.05, "DD-r²SCAN": 2.6, "HISS": 2.69, "r²SCAN": 0.89}, "Marcus's_barrier_eV": {"HSE06": 0.04, "DD-r²SCAN": 0.01, "HISS": 0.02, "r²SCAN": 0.18}, "no_cross_section": "No usable electron–phonon coupling was obtained."}, "agreement_between_methods": {"the_level_lies": {"in the gap's lower half": "HSE06, DD-r²SCAN, HISS and r²SCAN"}, "the_lower_barrier_on_the_curves_is": {"the electron's": "HSE06, DD-r²SCAN, HISS and r²SCAN"}, "the_electron's_capture_is": {"not inverted": "HSE06, HISS and r²SCAN", "inverted": "DD-r²SCAN"}, "the_hole's_capture_is": {"not inverted": "HSE06, DD-r²SCAN, HISS and r²SCAN"}, "range_of_λ_among_the_hybrids_as_percent_of_its_mean": 18}, "atoms_in_HSE06": {"orbital_that_takes_the_carrier": "By Löwdin's projections at x = 0.43 and one k-point, which can make like atoms differ, it has 48% on S1 (mostly p) and 28% on O1 (mostly p), and 2% on the half of the atoms that is furthest from the defect.", "bonds_and_near_distances_that_change_most_Å_from_+2_to_+1": ["O1–S1 1.672 → 2.785", "Ga4–O1 2.945 → 1.980", "Ga2–S1 2.672 → 2.349", "Ga3–O1 2.196 → 1.958", "Ga4–O9 1.909 → 2.066", "Ga3–O8 1.963 → 2.058"], "columns": "atom | place at x = 0, in Å from the defect's middle | move to x = 1, in Å | moments at x = 0 and 1, in μB | Bader charges likewise", "nearest_atoms": ["Al1 | -0.45 -0.72 0.82 | 0.02 0.01 0.01 | 0.00 0.02 | 2.57 2.57", "S1 | 0.45 0.72 -0.82 | -0.27 0.22 0.11 | 0.00 0.62 | -0.11 -0.69", "O1 | 1.87 -0.02 -1.32 | 0.47 -0.48 -0.40 | 0.00 0.09 | -1.24 -1.30", "O2 | -0.60 -2.04 2.11 | 0.01 -0.01 -0.01 | 0.00 0.00 | -1.46 -1.46", "O3 | -2.23 -0.55 0.31 | 0.00 0.01 0.02 | 0.00 0.03 | -1.44 -1.43", "O4 | -0.11 -2.08 -0.43 | -0.01 0.02 -0.01 | 0.00 0.00 | -1.44 -1.44", "O5 | 1.42 -0.57 1.43 | 0.02 -0.01 -0.09 | 0.00 0.01 | -1.42 -1.43", "O6 | -0.58 0.95 1.98 | 0.01 -0.02 0.05 | 0.00 0.02 | -1.41 -1.41", "Ga1 | -0.69 0.95 -2.73 | 0.00 0.03 -0.03 | 0.00 0.02 | 1.87 1.88", "Ga2 | -0.41 2.65 0.82 | -0.02 0.01 -0.05 | 0.00 0.02 | 1.99 1.97", "O7 | 2.40 2.59 -1.77 | -0.04 -0.10 0.03 | 0.00 0.06 | -1.33 -1.31", "Ga3 | 2.71 1.13 -3.00 | 0.02 -0.14 0.06 | 0.00 0.00 | 2.05 2.06", "Ga4 | 2.73 -2.21 -3.10 | -0.05 0.15 0.19 | 0.00 0.00 | 2.02 2.05", "O8 | 2.87 2.53 -4.36 | 0.00 -0.03 0.04 | 0.00 0.00 | -1.35 -1.34", "O9 | 2.86 -3.62 -4.38 | -0.01 0.05 0.07 | 0.00 0.00 | -1.35 -1.34"]}, "curves_in_HSE06": {"columns": "x | Q in u½Å | the cell's energy in eV above its own minimum, of Al_Ga–S_O(+2) | of Al_Ga–S_O(+1). Brackets mark a point that the curve leaves out, as one charge's electrons are changing their state there or before it, and a dash one that wasn't obtained.", "points": ["-0.32 | -1.74 | 2.666 | (4.889)", "-0.25 | -1.38 | 1.454 | (3.674)", "-0.18 | -0.99 | 0.634 | (2.846)", "-0.12 | -0.67 | 0.262 | (2.458)", "0.00 | 0.00 | 0.000 | (2.046)", "0.14 | 0.78 | 0.212 | 1.526", "0.29 | 1.55 | 0.668 | 0.985", "0.43 | 2.33 | 1.193 | 0.589", "0.57 | 3.11 | 1.681 | 0.329", "0.71 | 3.88 | 2.063 | 0.164", "0.86 | 4.66 | 2.315 | 0.053", "1.00 | 5.43 | 2.485 | 0.000", "1.25 | 6.81 | (3.075) | 0.412", "1.29 | 7.04 | (3.288) | 0.612", "1.41 | 7.64 | (4.146) | 1.450", "1.50 | 8.17 | (5.380) | 2.675"]}, "host_crystal": {"primitive_cell_Å": ["0.0000 3.0398 0.0000", "-1.3888 0.0000 5.6410", "6.1283 -1.5199 0.0022"], "supercell_matrix": [[-2, -2, -1], [-4, 1, 0], [1, -1, -2]], "nearest_image_Å": 12.6, "means_over_directions_in_r²SCAN": {"optical_permittivity": 3.78, "static_permittivity": 11.0, "mean_longitudinal_optical_phonon_meV": 80}, "masses_of_one_band_and_valley_in_HSE06": {"electron": {"density_of_states": 0.27, "harmonic_mean": 0.27}, "hole": {"density_of_states": 3.7, "harmonic_mean": 3.6}}}, "notes_on_the_results": {"notes_with_values_in_HSE06_unless_they_name_another_method": ["At the other charge's structure Al_Ga–S_O(+2) has a lower electronic state than the one whose values are given: by 0.25 eV in HSE06 (net spin 2 μB), 0.41 eV in DD-r²SCAN (net spin 2 μB), 0.43 eV in HISS (net spin 2 μB) and 0.11 eV in r²SCAN (net spin 2 μB).", "Al_Ga–S_O(+1) is never the lowest charge (a negative U), by at least 0.45 eV: +2 and 0 are equal at 1.59 eV from the valence band's edge.", "In the search for starts this pair at +2 and +1 lay above its separated parts at every Fermi level, so there it isn't bound, and would last only while they can't move.", "In HSE06, DD-r²SCAN, HISS and r²SCAN an atom moves by over 0.6 Å, so one straight vibration describes the change only roughly.", "In r²SCAN the relaxation energy of Al_Ga–S_O(+2) is from a calculated point that the curves leave out, where the carrier has partly spread. The extended curve passes above it, at 1.98 eV, since the spreading lowers that point and the extension can overshoot."]}, "run_times": ["HSE06 relaxation and search for lower electronic states in our DFT code, 3 runs (170 atoms): 22 to 38 s each on one H100.", "HSE06 in our DFT code: both charges' relaxations, the points of both curves, and the searches for lower electronic states (170 atoms): 336 s on one H100.", "HSE06 relaxation of the perfect supercell, and band edges in the primitive cell, in our DFT code (170 atoms): 19 s on one H200.", "DD-r²SCAN in our DFT code: both charges' relaxations, the points of both curves, and the searches for lower electronic states (170 atoms): 391 s on one H100.", "DD-r²SCAN relaxation of the perfect supercell, and band edges in the primitive cell, in our DFT code (170 atoms): 17 s on one H200.", "HISS in our DFT code: both charges' relaxations, the points of both curves, and the searches for lower electronic states (170 atoms): 383 s on one H100.", "HISS relaxation of the perfect supercell, and band edges in the primitive cell, in our DFT code (170 atoms): 51 s on one H200.", "r²SCAN in our DFT code: both charges' relaxations, the points of both curves, and the searches for lower electronic states (170 atoms): 1,538 s on 32 vCPUs (AMD EPYC 9755).", "r²SCAN relaxation of the perfect supercell, and band edges in the primitive cell, in our DFT code (170 atoms): 20 s on 32 vCPUs (AMD EPYC)."]}